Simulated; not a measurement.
{"title": "Ga(CH₃)₂* + H* → GaCH₃* + CH₄(g), at neighbouring atoms of two dimers in one row (Si–Ga(CH₃)₂ and Si–H) on otherwise H-covered Si(001)-2×1", "sort": "elimination from an adsorbed fragment", "process": "epitaxy on Si from the vapour, or its doping, pretreatment or contamination", "equation": "Ga(CH₃)₂* + H* → GaCH₃* + CH₄(g)", "surface": "H-covered Si(001)-2×1: rows of dimers, eight to a cell. Each dangling bond bears H, except at the reacting site. The site is neighbouring atoms of two dimers in one row (Si and Si), of which the first bears Ga(CH₃)₂ and the second H. In the equation, * marks a group on the surface.", "series": [{"series": "elimination from an adsorbed fragment, as the reaction changes (crystal: Si; face: (001)-2×1; cover of the other sites: H; site: neighbouring atoms of two dimers in one row)", "what_changes": "the reaction", "here": "Ga(CH₃)₂* + H* → GaCH₃* + CH₄(g), at neighbouring atoms of two dimers in one row (Si–Ga(CH₃)₂ and Si–H)"}, {"series": "elimination from an adsorbed fragment, as the site changes (reaction: Ga(CH₃)₂* + H* → GaCH₃* + CH₄(g); crystal: Si; face: (001)-2×1; cover of the other sites: H)", "what_changes": "the site", "here": "at neighbouring atoms of two dimers in one row (Si–Ga(CH₃)₂ and Si–H)"}, {"series": "elimination from an adsorbed fragment, as the crystal changes (reaction: Ga(CH₃)₂* + H* → GaCH₃* + CH₄(g); face: (001)-2×1; cover of the other sites: H; site: neighbouring atoms of two dimers in one row)", "what_changes": "the crystal", "here": "Si, at neighbouring atoms of two dimers in one row (Si–Ga(CH₃)₂ and Si–H)"}, {"series": "elimination from an adsorbed fragment, as the site's atoms change (reaction: Ga(CH₃)₂* + H* → GaCH₃* + CH₄(g); crystal: Si; face: (001)-2×1; cover of the other sites: H; site: neighbouring atoms of two dimers in one row)", "what_changes": "the site's atoms", "here": "at neighbouring atoms of two dimers in one row (Si–Ga(CH₃)₂ and Si–H)"}], "method": {"slab": "The slab has 7 atomic layers, and was built at the bulk's r²SCAN+rVV10 lattice constants. Its lowest two layers are held, as is the underside's ending of H. The top's reconstruction and cover were chosen, and weren't tested against others. For this record DFT relaxed all but the 64 held atoms of the slab's 168 (GaSi₁₁₂C₂H₅₃), in a periodic cell of 15.37 by 15.37 Å at 90° (2.36 nm²) that is 27.5 Å high. Any DFT that went into making the slab beforehand, as for its lattice constants, was done in our DFT code, another plane-wave PAW code.", "dft": "Plane-wave PAW DFT in VASP 6.6.1, with a cutoff of 500 eV, the single k-point (0.25, 0.25), Gaussian smearing of 0.02 eV and a dipole correction. Each gas is one molecule in a box, at the same cutoff. The PAW datasets are VASP's C_GW_new, Ga_d, H_GW and Si, whose projectors are applied in real space on slabs. Structures were converged on r²SCAN+rVV10's own forces, to 0.03 eV/Å unless a doubt says otherwise, by our optimiser, in which a learned potential only chooses the next point. Each energy is then a single point from a fresh start, with its total moment held at a whole number. Where a closed shell on a slab had orbitals that polarise easily, or a narrow gap, a start with opposed moments was tried too, and a triplet if that won, if the gap was narrow or, in r²SCAN+rVV10, if one atom had filled and empty levels close together. A molecule with a small gap was tried at other total moments. Other methods began from r²SCAN+rVV10's moments, and on a slab kept an open shell's total. The lowest state is given, and that search can miss a lower one. The values in HSE06-D3(BJ), rev-vdW-DF2 and RPBE are such single points on r²SCAN+rVV10's structures, and not those methods' own minima or saddles. RPBE has no dispersion term, so can put a state that dispersion binds, as it does a large adsorbed molecule, far too high. Short launches in RPBE start each run, seed its spins, and print the charges of r²SCAN+rVV10's orbitals, which they then hold still. Their energies and forces, of which VASP can warn, aren't used.", "search": "Paths were searched with the potential PET-MAD (PET-MAD-S 1.6, learned from r²SCAN without spin), with D3(BJ) added. From 4 choices of reacting atoms it relaxed 102 poses with the bonds half made, tried to climb from 16 of them to saddles, and drove the bonds from 10 other starts, and found 15 paths, repeats included. The choices were of these sorts: the group's CH₃ leaves with the other site's H; the group's CH₃ leaves with the other site's H, and its Ga atom bonds to that site. 4 of the lowest paths were then tried in DFT. The record gives one that runs downhill from the gas if there is one, and otherwise the lowest, preferring those without side reactions. Each saddle has a negative curvature in DFT, and was followed down on both sides. A lower path, or another reaction altogether, may exist.", "clusters": "A value “on a cluster” is the slab's in HSE06-D3(BJ), plus the named method's less HSE06-D3(BJ)'s on C2H21GaSi9, which is cut from each structure around the reacting atoms, with H on its 12 cut bonds. A gas is its own cluster. Those runs are PySCF's, all-electron and scalar-relativistic (X2C), with density fitting and no counterpoise correction. The functionals are in x2c-TZVPPall with added diffuse functions, and the VV10 and rVV10 terms are evaluated on densities that were converged without them. Whatever the cluster leaves out, such as most of a molecule's binding by dispersion, stays the hybrid's. As a test of the cut, the change from r²SCAN+rVV10 to HSE06-D3(BJ) in the barrier differs by 0.02 eV between cluster and slab, or 1% of that value. In six other cases, ωB97M-V's values on a cluster lay a mean 0.07 eV (6%) from its values on the whole slab in our DFT code, mostly binding more, and 0.19 eV (25%) for one adsorption.", "zero_point_terms": "They are harmonic, from the vibrations of 16 atoms at and around the reacting bonds, with all the others held. Each is for r²SCAN+rVV10's own states, and needn't suit a method whose value is between others. DFT's are from central differences of 0.03 Å, which soften the turning of an X–H, so that a free H₂'s or HF's reads up to about 200i cm⁻¹. "}, "known_errors": ["This sort of step hasn't been checked against measurements. Where 17 of our saddles' energies from the gas were set against experiments, mostly for small molecules on silicon and metals, r²SCAN+rVV10 was off by 0.38 eV on average (70% of their mean size), and too low in 16. On the same structures the error was 0.30 eV (55%) in rev-vdW-DF2, 0.28 eV (51%) in RPBE. These checks, and any counts of repeated searches, are from calculations in our DFT code, another code. On our DFT code's structures for 81 cases, VASP's barriers and energies differed from that code's by a mean 0.016 eV in r²SCAN+rVV10 (1.4% of their mean size), by 0.009 eV or less in HSE06-D3(BJ) and RPBE (under 1%), and by 0.031 eV in rev-vdW-DF2 (3%). In the 38 quickest of 64 cases that were repeated whole, r²SCAN+rVV10's values differed by a median 0.013 eV (1%). But three of those searches ended with another path or site, and had values up to fourfold, or 1.5 eV, apart.", "In 94 random steps of this kind, a second search with two to four times the tries found a path more than 0.1 eV lower, or one with no barrier, in 6, where barriers averaged 1.0 eV. Six slower ones hadn't ended, and neither search can find a mechanism that wasn't among its routes.", "In our DFT code, a finer k-mesh moved barriers and reaction energies by under 0.01 eV on average (under 1%), and by 0.17 eV at most.", "Energies are electronic ones, extrapolated to no smearing, with no zero-point, thermal or entropy terms and no spin–orbit coupling. They hold for this slab and coverage, and the slab's size wasn't varied for this case."], "reacting_bonds": {"site_and_mechanism": "the group's CH₃ leaves with the other site's H, and its Ga atom bonds to that site", "bonds_to_form": ["C161–H159", "Ga160–Si15"], "bonds_to_break": ["Ga160–C161", "Si15–H159"]}, "outcome": "One saddle was found on the path.", "values": [{"quantity": "barrier", "definition": "The energy of the saddle less that of the surface before the step. The path itself starts 0.06 eV above the latter, and no barrier between those two was calculated.", "eV": {"r²SCAN+rVV10": 1.82, "HSE06-D3(BJ)": 1.91, "rev-vdW-DF2": 1.75, "RPBE": 1.96, "ωB97M-V on a cluster": 2.21}, "agreement": "The slab's 3 methods with dispersion span 0.16 eV, or 9% of r²SCAN+rVV10's value.", "zero_point_term_to_add_eV": {"r²SCAN+rVV10": -0.04}}, {"quantity": "reverse barrier", "definition": "The energy of the saddle less that of the path's end.", "eV": {"r²SCAN+rVV10": 1.57, "HSE06-D3(BJ)": 1.62, "rev-vdW-DF2": 1.57, "RPBE": 1.79, "ωB97M-V on a cluster": 1.77}, "agreement": "The slab's 3 methods with dispersion span 0.05 eV, or 3% of r²SCAN+rVV10's value.", "zero_point_term_to_add_eV": {"r²SCAN+rVV10": -0.1}}, {"quantity": "reaction energy", "definition": "The energy of the products apart less that of the surface before the step. It's negative where the step releases energy. The surface after was relaxed from this path's end, and may not be in its lowest form.", "eV": {"r²SCAN+rVV10": 0.39, "HSE06-D3(BJ)": 0.44, "rev-vdW-DF2": 0.3, "RPBE": 0.1, "ωB97M-V on a cluster": 0.59}, "agreement": "The slab's 3 methods with dispersion agree on the sign, and span 0.14 eV, or 36% of r²SCAN+rVV10's value. RPBE, without dispersion, has the same sign as r²SCAN+rVV10.", "zero_point_term_to_add_eV": {"r²SCAN+rVV10": 0.05}}, {"quantity": "reaction energy before anything leaves", "definition": "The energy of the path's end less that of the surface before the step.", "eV": {"r²SCAN+rVV10": 0.25, "HSE06-D3(BJ)": 0.29, "rev-vdW-DF2": 0.18, "RPBE": 0.17, "ωB97M-V on a cluster": 0.43}, "agreement": "The slab's 3 methods with dispersion agree on the sign, and span 0.11 eV, or 44% of r²SCAN+rVV10's value. RPBE, without dispersion, has the same sign as r²SCAN+rVV10.", "zero_point_term_to_add_eV": {"r²SCAN+rVV10": 0.06}}, {"quantity": "desorption energy of what leaves", "definition": "The energy of the products apart less that of the path's end. It includes the surface's relaxation afterwards, and no barrier to it was searched for.", "eV": {"r²SCAN+rVV10": 0.14, "HSE06-D3(BJ)": 0.15, "rev-vdW-DF2": 0.12, "RPBE": -0.06, "ωB97M-V on a cluster": 0.15}, "agreement": "The slab's 3 methods with dispersion agree on the sign, and span 0.03 eV, or 21% of r²SCAN+rVV10's value. RPBE, without dispersion, has the opposite sign to r²SCAN+rVV10.", "zero_point_term_to_add_eV": {"r²SCAN+rVV10": -0.01}}], "rate_constants": {"about": "log₁₀ of rates in s⁻¹ over one saddle at one site, by harmonic transition-state theory. Each takes its method's energies, and r²SCAN+rVV10's quantum vibrations of the atoms that the zero-point terms cover, with those under 50 cm⁻¹ raised to that. The spread is that of the methods with dispersion. It isn't the whole error, since tunnelling, other paths, anharmonic motion and the other atoms' entropy are left out. None is given where a barrier is too low for the theory, or from a molecule that the method binds by under 3kT. They haven't been checked against measurements, and aren't rates of growth or etching.", "tables": [{"of": "From the surface before the step over the saddle.", "rates": [{"celsius": 400, "log10_per_second": {"r²SCAN+rVV10": -1.2, "HSE06-D3(BJ)": -1.8, "rev-vdW-DF2": -0.6, "RPBE": -2.2, "ωB97M-V on a cluster": -4.0}, "spread_in_decades": 3.4}, {"celsius": 600, "log10_per_second": {"r²SCAN+rVV10": 1.9, "HSE06-D3(BJ)": 1.4, "rev-vdW-DF2": 2.3, "RPBE": 1.1, "ωB97M-V on a cluster": -0.3}, "spread_in_decades": 2.6}, {"celsius": 800, "log10_per_second": {"r²SCAN+rVV10": 3.9, "HSE06-D3(BJ)": 3.5, "rev-vdW-DF2": 4.2, "RPBE": 3.2, "ωB97M-V on a cluster": 2.1}, "spread_in_decades": 2.1}, {"celsius": 1000, "log10_per_second": {"r²SCAN+rVV10": 5.2, "HSE06-D3(BJ)": 4.9, "rev-vdW-DF2": 5.5, "RPBE": 4.6, "ωB97M-V on a cluster": 3.7}, "spread_in_decades": 1.8}]}]}, "notes": ["HSE06-D3(BJ)'s exact exchange is on VASP's coarser grid (PRECFOCK = Fast). "], "states": {"about": "All of these are r²SCAN+rVV10's, unless a key names another method. An atom's number is its place in the cell, and a bonded neighbour is any atom within about 1.3 times the sum of the covalent radii, which at a saddle can be a mere contact. Energies count from the surface before the step, with any arriving gas far away. An imaginary wavenumber is from DFT's curvature along a direction that the optimiser's model gave, so its size is roughly a lower limit. Stiff vibrations are the harmonic ones above 1300 cm⁻¹, of the atoms around the reacting bonds alone. A slab's gap and edges are those of the whole thin slab at its k-points, surface states and underside included, so they aren't the material's own. Those points omit Γ, so they can overstate even the slab's gap, and serve only to compare states. Where a molecule has no bound empty level, its LUMO is a state of its box. The dipole is the whole cell's, and is positive where its positive end is on top. Bader's charges are left out where their basins were doubtful, and on a slab with covalent bonds between like atoms, where their signs can mislead. Hirshfeld's are on another scale, and are usually several times smaller. ", "in_order": [{"state": "the surface before the step", "is": "a minimum", "energy_eV": 0.0, "lengths_Å": {"C161–H159": 3.36, "Ga160–Si15": 4.59, "Ga160–C161": 1.96, "Si15–H159": 1.49}, "bonded_neighbours_Å": {"Si15": "H159 1.49, Si31 2.35, Si27 2.36, Si16 2.41", "H159": "Si15 1.49", "Ga160": "C165 1.96, C161 1.96, Si11 2.40", "C161": "H164 1.09, H162 1.09, H163 1.10, Ga160 1.96"}, "hirshfeld_charges_e": {"Si15": 0.07, "H159": -0.07, "Ga160": 0.38, "C161": -0.24}, "gap_eV": {"r²SCAN+rVV10": 1.97, "HSE06-D3(BJ)": 2.4}, "band_edges_from_the_vacuum_eV": {"r²SCAN+rVV10": {"highest_filled": -5.24, "lowest_empty": -3.26}, "HSE06-D3(BJ)": {"highest_filled": -5.49, "lowest_empty": -3.08}}, "dipole_e_Å": 0.39}, {"state": "the path's start", "is": "a minimum", "energy_eV": 0.06, "lengths_Å": {"C161–H159": 3.37, "Ga160–Si15": 3.81, "Ga160–C161": 1.96, "Si15–H159": 1.5}}, {"state": "the saddle", "is": "a saddle", "energy_eV": 1.82, "lengths_Å": {"C161–H159": 1.48, "Ga160–Si15": 2.9, "Ga160–C161": 2.19, "Si15–H159": 1.93}, "angles_deg": {"Ga160–C161–H159": 55, "Si15–H159–C161": 163, "C161–Ga160–Si15": 82, "H159–Si15–Ga160": 37}, "imaginary_wavenumber_per_cm": 1313, "bonded_neighbours_Å": {"Si15": "Si27 2.37, Si31 2.39, Si16 2.42, Ga160 2.90", "H159": "Ga160 1.80", "Ga160": "H159 1.80, C165 1.95, C161 2.19, Si11 2.39, Si15 2.90", "C161": "H164 1.09, H162 1.09, H163 1.10, Ga160 2.19"}, "hirshfeld_charges_e": {"Si15": -0.03, "H159": 0.0, "Ga160": 0.31, "C161": -0.17}, "gap_eV": {"r²SCAN+rVV10": 1.78, "HSE06-D3(BJ)": 2.2}, "dipole_e_Å": 0.59}, {"state": "the path's end", "is": "a minimum", "energy_eV": 0.25, "lengths_Å": {"C161–H159": 1.09, "Ga160–Si15": 2.47, "Ga160–C161": 3.23, "Si15–H159": 3.55}, "bonded_neighbours_Å": {"Si15": "Si27 2.37, Si31 2.40, Si16 2.41, Ga160 2.47", "H159": "C161 1.09", "Ga160": "C165 1.96, Si11 2.47, Si15 2.47, Si27 2.96", "C161": "H164 1.09, H162 1.09, H163 1.09, H159 1.09"}, "hirshfeld_charges_e": {"Si15": -0.04, "H159": 0.03, "Ga160": 0.27, "C161": -0.16}, "gap_eV": {"r²SCAN+rVV10": 1.94, "HSE06-D3(BJ)": 2.38}, "dipole_e_Å": 0.48, "other_bonds_since_the_reactants": "Si27–Ga160 formed"}, {"state": "the surface after the step", "is": "a minimum", "lengths_Å": {"Ga160–Si15": 2.46}, "stiff_vibrations_per_cm": [1424, 1428, 2150, 3023, 3115, 3128], "bonded_neighbours_Å": {"Si15": "Si27 2.37, Si31 2.40, Si16 2.40, Ga160 2.46", "Ga160": "C165 1.96, Si11 2.46, Si15 2.46, Si27 2.93"}, "hirshfeld_charges_e": {"Si15": -0.04, "Ga160": 0.26}, "gap_eV": {"r²SCAN+rVV10": 1.9, "HSE06-D3(BJ)": 2.36}, "band_edges_from_the_vacuum_eV": {"r²SCAN+rVV10": {"highest_filled": -5.24, "lowest_empty": -3.34}, "HSE06-D3(BJ)": {"highest_filled": -5.47, "lowest_empty": -3.11}}, "dipole_e_Å": 0.37, "other_bonds_since_the_reactants": "Si27–Ga160 formed"}, {"state": "the leaving gas", "is": "a molecule of CH₄", "lengths_Å": {"C161–H159": 1.09}, "bonded_neighbours_Å": {"H159": "C161 1.09", "C161": "H162 1.09, H163 1.09, H164 1.09, H159 1.09"}, "hirshfeld_charges_e": {"H159": 0.04, "C161": -0.16}, "homo_lumo_gap_eV": {"r²SCAN+rVV10": 9.68, "HSE06-D3(BJ)": 10.15}}]}, "structures": {"about": "Positions in Å of the reacting groups and the atoms that hold them, with the vacuum along +z. The slab is periodic in its plane, so two bonded atoms may be printed a cell apart. The minima and saddles are r²SCAN+rVV10's.", "the path's start": "Si11 8.41 7.70 15.05; Si15 8.41 11.52 14.96; Si16 10.81 11.53 14.98; Si27 7.82 9.59 13.74; Si31 7.79 13.45 13.77; H159 7.87 11.49 16.36; Ga160 7.78 8.52 17.22; C161 9.27 9.14 18.34; H162 8.91 9.82 19.12; H163 9.74 8.28 18.82; H164 10.04 9.64 17.75; C165 5.92 8.73 17.80", "the saddle": "Si11 8.40 7.78 14.97; Si15 8.37 11.42 15.08; Si16 10.78 11.51 14.95; Si27 7.88 9.63 13.61; Si31 7.78 13.38 13.85; H159 8.54 10.64 16.84; Ga160 7.51 9.17 16.69; C161 9.07 9.93 18.03; H162 8.94 10.85 18.61; H163 8.82 9.09 18.70; H164 10.10 9.82 17.70; C165 5.82 9.58 17.59", "the path's end": "Si11 8.40 7.83 15.01; Si15 8.40 11.39 15.01; Si16 10.80 11.49 14.96; Si27 7.86 9.61 13.54; Si31 7.77 13.39 13.86; H159 9.56 10.26 18.17; Ga160 7.54 9.61 16.49; C161 9.60 9.51 18.97; H162 9.44 10.00 19.92; H163 8.84 8.74 18.82; H164 10.58 9.04 18.95; C165 5.98 9.60 17.68"}, "run_times": ["relaxations with the learned potential PET-MAD and D3(BJ) (168 atoms): 53 s on 8 vCPUs (AMD EPYC).", "search for the step's paths with the learned potential PET-MAD and D3(BJ) (168 atoms): 2,080 s on 16 vCPUs (AMD EPYC).", "single points of a molecule or a capped cluster in HSE06-D3(BJ), ωB97M-V, r²SCAN+rVV10, in a triple-zeta basis, in PySCF, 4 runs (28 to 33 atoms): 250 to 346 s each on 16 vCPUs (AMD EPYC, Intel Xeon).", "single points of a molecule or a capped cluster in HSE06-D3(BJ), ωB97M-V, r²SCAN+rVV10, in a triple-zeta basis, in PySCF (5 atoms): 13 s on 8 vCPUs (Intel Xeon)."]}